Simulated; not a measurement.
{"formula": "V5WMo4", "space_group": "P4/mmm", "property": "relaxed structure and formation energy", "method": {"name": "r²SCAN", "program": "dft", "known_error": "On alloys and other crystals with few anions or none in our tests, it missed measured formation enthalpies by 0.05 eV per atom and volumes by 1.5% on average. Its competing phases and elements may have used any of our builds. Put on one zero, their energies agreed within 0.13 meV per atom in nine of ten, but about one magnetic run in fifty ended in another state."}, "notes": ["A learned potential took the relaxation's first steps, and DFT finished it. No distortion of lower symmetry was looked for, except any that an order of spins or orbitals brings, so the crystal may be unstable against one.", "The values with spin–orbit coupling rest on a further run, with no atom moved. All the others leave it out.", "The hull is built from a list of measured and predicted phases of these elements, in the same method. Most of those were relaxed by a learned potential and then loosely by DFT, which in a few left the potential's cell as it was.", "In our tests the cohesive energies of 22 transition metals missed by 0.4 eV per atom on average, and a compound carries its elements' errors in proportion.", "The states at the Fermi level are averaged over about 0.1 eV.", "A label such as V1 counts that element's sites, in the structure's order.", "The formation energy is relative to bcc V, bcc W and bcc Mo.", "Our list of phases has no other structure of this formula, so none was compared."], "structure": {"cell": {"a": 3.058, "c": 15.298}, "sites": [["V", "1a", 0, 0, 0], ["V", "2g", 0, 0, 0.1997], ["V", "2g", 0, 0, 0.3992], ["W", "1d", 0.5, 0.5, 0.5], ["Mo", "2h", 0.5, 0.5, 0.0999], ["Mo", "2h", 0.5, 0.5, 0.2998]], "relaxed_in": "r²SCAN", "before_relaxation": {"source": "a calculated one from the Alexandria database", "space_group": "P4/mmm", "cell": {"a": 3.075, "c": 15.377}, "sites": [["V", "1a", 0, 0, 0], ["V", "2g", 0, 0, 0.1996], ["V", "2g", 0, 0, 0.3992], ["W", "1d", 0.5, 0.5, 0.5], ["Mo", "2h", 0.5, 0.5, 0.0998], ["Mo", "2h", 0.5, 0.5, 0.2996]]}}, "values": {"formation_energy_eV_per_atom": -0.12, "energy_above_hull_meV_per_atom": 3, "cohesive_energy_eV_per_atom": 5.5, "band_gap_eV": 0.0, "states_at_fermi_level_per_eV_per_atom": 0.65, "unenhanced_sommerfeld_coefficient_mJ_per_K2_per_mol_of_atoms": 1.54, "density_g_per_cm3": 9.54, "volume_Å3_per_atom": 14.31, "magnetic_order": "none", "formation_energy_with_spin_orbit_eV_per_atom": -0.116, "band_gap_with_spin_orbit_eV": 0.0, "states_at_fermi_level_with_spin_orbit_per_eV_per_atom": 0.65, "dimensions_of_bonding": 3, "is_polar": false, "nearest_neighbours_Å": {"V–Mo": 2.64, "V–W": 2.66}, "neighbours": {"V1": "8 Mo at 2.65 Å and 6 V (2 at 3.05 and 4 at 3.06 Å)", "V2": "8 Mo at 2.65 Å and 6 V (2 at 3.05 and 4 at 3.06 Å)", "V3": "4 Mo at 2.64 Å, 4 W at 2.66 Å and 6 V (1 at 3.05, 4 at 3.06 and 1 at 3.08 Å)", "W": "8 V at 2.66 Å, 4 W at 3.06 Å and 2 Mo at 3.06 Å", "Mo1": "8 V at 2.65 Å and 6 Mo at 3.06 Å", "Mo2": "8 V (4 at 2.64 and 4 at 2.65 Å), 5 Mo at 3.06 Å and 1 W at 3.06 Å"}, "lowest_mixture_of_other_formulas": [{"formula": "VMo", "space_group": "Pm-3m", "share_of_atoms": 0.6, "formation_energy_eV_per_atom": -0.13, "structure_is_from": "OQMD"}, {"formula": "V3Mo2", "space_group": "R-3m", "share_of_atoms": 0.25, "formation_energy_eV_per_atom": -0.121, "structure_is_by_analogy": true}, {"formula": "VW2", "space_group": "I4/mmm", "share_of_atoms": 0.15, "formation_energy_eV_per_atom": -0.096, "structure_is_from": "OQMD"}], "energy_above_that_mixture_meV_per_atom": 3}, "notes_on_the_results": {"notes": ["The relaxed crystal is itself among the listed phases, one from Alexandria.", "No lower state came from starting with parallel or opposed spins."]}, "run_times": {"relaxation_and_ground_state": ["The learned potential PET-OMat, first guess at the structure, which DFT may not use (10 atoms): 9 s on 4 vCPUs (AMD EPYC).", "r²SCAN single point, 10 runs (10 atoms): from 10 s (64 k-points, spin-polarised) to 25 s (256 k-points, spin-polarised, light settings) on 4 vCPUs (AMD EPYC), summing to 3.0 min.", "r²SCAN single point, 2 runs (20 atoms, 128 k-points, spin-polarised, light settings): 11 to 14 s each on 16 vCPUs (AMD EPYC).", "r²SCAN relaxation (10 atoms, 288 k-points, 4 steps): 9 s on 16 vCPUs (AMD EPYC).", "r²SCAN single point with band energies (10 atoms, 324 k-points, bands at 162 k-points): 9 s on 16 vCPUs (AMD EPYC).", "r²SCAN single point with density of states (10 atoms, 162 k-points, 1,296-point k-mesh for the density of states): 25 s on 4 vCPUs (AMD EPYC).", "r²SCAN+SOC single point with density of states (10 atoms, 162 k-points, 1,296-point k-mesh for the density of states): 24 s on 16 vCPUs (AMD EPYC).", "Together these used 32 vCPU-minutes."]}}